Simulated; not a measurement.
{"formula": "CaLa3Zn4", "space_group": "P4/mmm", "property": "electric field gradients and quadrupole couplings", "method": {"name": "r²SCAN", "program": "dft", "known_error": "In our tests on 74 crystals, none a known magnet or with a U, 83 quadrupole couplings lay typically 10% from the measured ones, but small ones can be far off, and in four salts with nearly degenerate d orbitals Fe's Mössbauer splittings were mostly 1.6 to 3 times too large."}, "notes": ["The gradients are for atoms at rest. Vzz is the tensor's principal value of largest size. A coupling is the size of eQVzz/h, for the isotope's tabulated quadrupole moment Q (Stone, IAEA, INDC(NDS)-0833, 2021). A site's number counts its element's sites in the structure's order.", "The gradients are those of the magnetic state, whose order, uneven filling of the orbitals or slight distortion can give a site a gradient or an asymmetry that the structure's symmetry forbids. Where it makes a site's atoms differ, the largest is given. An NQR line leaves out the hyperfine field of that order, which would split it."], "caution": "Some of these results are doubtful; see the notes after them.", "values": {"sites": {"Ca": {"Vzz_1e21_V_per_m2": 0.46, "asymmetry": 0.0, "isotope": "43Ca", "quadrupole_coupling_size_MHz": 0.454, "highest_NQR_line_MHz": 0.097}, "La1": {"Vzz_1e21_V_per_m2": -0.41, "asymmetry": 0.0, "Vzz_axis": "along c", "isotope": "139La", "quadrupole_coupling_size_MHz": 2.05, "highest_NQR_line_MHz": 0.438}, "La2": {"Vzz_1e21_V_per_m2": 2.56, "asymmetry": 0.0, "Vzz_axis": "along c", "isotope": "139La", "quadrupole_coupling_size_MHz": 12.8, "highest_NQR_line_MHz": 2.73}, "La3": {"Vzz_1e21_V_per_m2": 0.5, "asymmetry": 0.0, "Vzz_axis": "along c", "isotope": "139La", "quadrupole_coupling_size_MHz": 2.47, "highest_NQR_line_MHz": 0.53}, "Zn": {"Vzz_1e21_V_per_m2": -0.25, "asymmetry": 0.16, "isotope": "67Zn", "quadrupole_coupling_size_MHz": 0.752, "highest_NQR_line_MHz": 0.224}}}, "structure": {"cell": {"a": 5.285, "c": 7.459}, "sites": [["Ca", "1a", 0, 0, 0], ["La", "1b", 0, 0, 0.5], ["La", "1c", 0.5, 0.5, 0], ["La", "1d", 0.5, 0.5, 0.5], ["Zn", "4i", 0, 0.5, 0.2451]], "relaxed_in": "r²SCAN", "starting_structure": "a calculated one from the Alexandria database"}, "ground_state": {"method": "r²SCAN", "program": "dft", "energy_above_hull_meV_per_atom": 11, "magnetic_order": "ferromagnetic", "kind_of_order_is_decided_in_this_method": false}, "notes_on_the_results": {"notes": ["At La3, a coarser mesh of k-points changes the gradient by 5%.", "At Ca and Zn, a coarser mesh of k-points may change the gradient by up to a quarter, or by 0.04 × 10²¹ V/m² where it is small.", "The remaining notes are on the crystal's structure and ground state.", "The magnetic order is undecided, since a rougher run with opposed spins, which are slight within the atomic spheres, ended near or below parallel spins and wasn't followed up. DFT often gives a metal weak moments that the real one lacks, so this one's may not be real."]}, "run_times": {"this_property": ["r²SCAN single point with electric field gradients, 2 runs (8 atoms, spin-polarised): 38 s (864 k-points) and 59 s (1,936 k-points) on 16 vCPUs (AMD EPYC)."]}}